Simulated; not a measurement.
{"formula": "TlAg2VCl6", "space_group": "P1", "property": "refractive index and optical absorption", "method": {"name": "r²SCAN+U+rVV10 by independent particles, moved to HSE06's gap, without excitons, local fields, phonons or spin–orbit coupling", "program": "dft", "known_error": "We have no test on magnets, and in our tests on 54 other crystals with direct gaps over 1.2 eV, it missed the refractive index measured below the gap by 3% on average."}, "notes": ["HSE06 can hold up moments and open a false gap in a compound that is really a metal, as many with one d electron or a mixed valence are.", "The onsets share the error of HSE06's gap. In our tests on 44 magnetic insulators of 3d metals, HSE06 missed the measured gap, mostly an edge of absorption, by 0.7 eV on average, and was usually too wide.", "Coordinates of k are in the reciprocal axes of the conventional cell.", "The remaining notes are on the crystal's structure and ground state.", "In our tests on five chlorides and bromides, the gap in r²SCAN with a U was up to 1.5 eV too narrow.", "r²SCAN+U+rVV10 can choose the wrong magnetic order, or give one to a crystal that really has none.", "With a U, an order of the d orbitals can distort a crystal far more than it really does."], "caution": "Some of these results are doubtful; see the notes after them.", "values": {"refractive_index_at_long_wavelengths": 2.02, "electronic_permittivity": 4.1, "refractive_index_at_589_nm": 2.15, "refractive_index_at_589_nm_by_polarisation": {"at 26° from b": 2.09, "nearly perpendicular to the bc plane": 2.17, "at 7° from c": 2.2}, "birefringence_at_long_wavelengths": 0.047, "birefringence_at_589_nm": 0.109, "abbe_number": null, "onset_of_direct_absorption_at_1_per_μm_eV": 2.34, "onset_above_band_gap_eV": 0.15, "onset_of_direct_absorption_at_10_per_μm_eV": 4.41, "direct_absorption_at_589_nm_per_μm": 0, "efficiency_of_an_ideal_solar_cell_0.5_μm_thick_by_direct_absorption_percent": 14.3}, "structure": {"cell": {"a": 6.697, "b": 6.741, "c": 7.272, "alpha": 63.45, "beta": 63.52, "gamma": 60.75}, "sites": [["Tl", "1a", 0, 0, 0], ["Ag", "1a", 0.1752, 0.1711, 0.4681], ["Ag", "1a", 0.7089, 0.7174, 0.8546], ["V", "1a", 0.521, 0.5251, 0.4221], ["Cl", "1a", 0.1501, 0.7302, 0.6431], ["Cl", "1a", 0.3543, 0.5315, 0.191], ["Cl", "1a", 0.4729, 0.1459, 0.6405], ["Cl", "1a", 0.5346, 0.9114, 0.1918], ["Cl", "1a", 0.7369, 0.4647, 0.6458], ["Cl", "1a", 0.9093, 0.3647, 0.1897]], "relaxed_in": "r²SCAN+U+rVV10 (U = 1 eV on V)", "starting_structure": "a calculated one from the Alexandria database"}, "ground_state": {"method": "r²SCAN+U+rVV10", "program": "dft", "energy_above_hull_meV_per_atom": 50, "magnetic_order": "ferromagnetic", "kind_of_order_is_decided_in_this_method": false}, "notes_on_the_results": {"notes": ["Every transition is moved up by 1.31 eV, which makes the least direct gap 2.34 eV, as in HSE06. The band gap in HSE06 is 2.19 eV, and without phonons nothing is absorbed between the two.", "The transition across r²SCAN+U+rVV10's least direct gap, at a point near k = (0.37, 0.29, −0.01), is weak: its Kane energy 2|p|²/m is 0.07 eV, as a mean over polarisations. No transition at that point up to 3.0 eV higher has a mean Kane energy of 1 eV.", "The polarisations' onsets lie close together: their spread, from where one reaches 1 per μm to where all do, is 0.07 eV.", "Up to 9 eV, the mean ε₂, smoothed by 0.1 eV, has peaks of 0.86 at 2.6 eV and 4.1 at 7.4 eV.", "The mean index rises by 0.0549 from 656 to 486 nm, for an Abbe number of 21.1, which doesn't count, since the crystal absorbs at or near those wavelengths.", "Sunlight (AM1.5G) offers 10.9 mA/cm² above the band gap of 2.19 eV, of which a film 500 nm thick on a mirror, with no reflection at its front, absorbs 8.3 by direct transitions. With only the radiative loss of a perfect absorber with that gap, a film's efficiency would be 14.3%. That is as uncertain as the absorption near the edge.", "The shift exceeds the gap that it corrects, so the strength of the absorption near the edge is uncertain. Where that absorption is strong, the index is uncertain too, even at long wavelengths. In a magnet one shift for all transitions is crude, and those within an ion's own shell, which colour many such crystals, are missing. If p, d or f levels of Tl form a band edge, spin–orbit coupling mixes them, which can brighten a weak or forbidden transition, though not one that parity forbids.", "The remaining notes are on the crystal's structure and ground state.", "The crystal's relaxation began in space group R3 with 10 atoms in the primitive cell, and didn't keep that symmetry.", "The magnetic order is undecided, since the lowest states are too close to rank with confidence.", "The gap depends on the order: in r²SCAN+U+rVV10 and on the same k-points, another state, with opposed spins and no net moment, has a gap that is 0.14 eV wider."]}, "run_times": {"this_property": ["HSE06 single point with band energies (10 atoms, 3×3×3 k-mesh, bands at 10 k-points, spin-polarised): 78 s on 16 vCPUs (Intel Xeon).", "r²SCAN+U+rVV10 single point with independent-particle optics (10 atoms, 180 k-points, 105 bands, k·p interpolation between the k-points, spin-polarised): 99 s on 16 vCPUs (Intel Xeon).", "r²SCAN+U+rVV10 single point with independent-particle optics (10 atoms, 180 k-points, 1 k-point for the optics, 21 empty bands, spin-polarised): 1.9 min on 16 vCPUs (Intel Xeon).", "Together these used 78 vCPU-minutes."]}}